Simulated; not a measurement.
{"formula": "Zr2Br3Cl3", "space_group": "Pm", "property": "orbital make-up of the electronic states", "method": {"name": "r²SCAN+rVV10, with Löwdin's projections of the states", "program": "our DFT code", "known_error": "In our tests on 61 crystals, our DFT code and VASP agreed within 0.05 eV on a centre and 1 point on a share nine times in ten, but another choice of orbitals often changes a share by 10 to 60% of itself, and typically moves a centre by 0.1 eV, or by 0.3 for an early metal's d and 0.7 for a metal's p."}, "notes": ["Our DFT code projects the states on free atoms' orbitals, made orthogonal by Löwdin's method, and our own script averages over energy, so counts and shares are approximate.", "A shell's centre is the mean energy of the middle 80% of its filled states, over all its element's atoms, and its marks are the means around their 10% and 90% points. Its count includes its share of the bonds, so a formally empty shell has one too.", "Energies are from the valence-band top, and states are counted down to −17 eV. A shell may have gaps between its marks, so its centre is a mean and needn't be a level. Weight in a distant band can pull a mark far out, and the centre too.", "The shares of the highest filled and the lowest empty state are means over any states that are degenerate with them. Those within 0.3 eV can differ, since a flatter band nearby can outweigh that state.", "The rest of the states lies in shells that aren't named, such as most elements' outer s, or in no orbital, as between the atoms. Most metals' empty p shells aren't projected on, so their neighbours' counts and shares take in part of that weight.", "These states are calculated without spin–orbit coupling, which would split Br 4p."], "caution": "The crystal's structure or ground state is in some doubt; see the notes after the results.", "values": {"filled_shells": {"Zr 4d": {"electrons_per_atom": 2.5, "centre_eV": -4.32, "lower_mark_eV": -7.4, "upper_mark_eV": -0.6}, "Br 4p": {"electrons_per_atom": 5.3, "centre_eV": -4.66, "lower_mark_eV": -6.1, "upper_mark_eV": -3.6}, "Cl 3p": {"electrons_per_atom": 5.3, "centre_eV": -5.47, "lower_mark_eV": -6.5, "upper_mark_eV": -4.1}}, "shares_within_0.3_eV_of_the_valence_band_top_percent": {"Zr 4d": 82, "Br 4p": 8, "Cl 3p": 7, "the rest": 3}, "shares_within_0.3_eV_of_the_conduction_band_bottom_percent": {"Zr 4d": 78, "Cl 3p": 9, "Br 4p": 9, "the rest": 5}, "shares_of_the_highest_filled_state_percent": {"Zr 4d": 83, "Br 4p": 8, "Cl 3p": 7, "the rest": 3}, "shares_of_the_lowest_empty_state_percent": {"Zr 4d": 74, "Br 4p": 14, "Cl 3p": 6, "the rest": 7}}, "structure": {"cell": {"a": 6.455, "b": 6.149, "c": 6.59, "beta": 118.59}, "sites": [["Zr", "2c", 0, 0.2614, 0], ["Br", "1a", 0.0131, 0, 0.6757], ["Br", "1a", 0.3319, 0, 0.3251], ["Br", "1b", 0.6597, 0.5, 0.6693], ["Cl", "1a", 0.6944, 0, 0.0087], ["Cl", "1b", 0.3202, 0.5, 0.0026], ["Cl", "1b", 0.9904, 0.5, 0.3094]], "relaxed_in": "r²SCAN+rVV10", "starting_structure": "a calculated one from the Open Quantum Materials Database"}, "ground_state": {"method": "r²SCAN+rVV10", "program": "our DFT code", "energy_above_hull_meV_per_atom": 9, "magnetic_order": "none"}, "notes_on_the_results": {"notes": ["The remaining notes are on the crystal's structure and ground state.", "In r²SCAN+rVV10, a gap as narrow as this crystal's is often half the real one, or less."]}, "run_times": {"this_property": ["Our DFT code, r²SCAN+rVV10 single point with density of states (8 atoms, 5×5×5 k-mesh, 900-point k-mesh for the density of states): 26 s on 16 vCPUs (AMD EPYC)."]}}